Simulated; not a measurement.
{"series": "Fe on Si's site in β-Si3N4, at each charge, as a scatterer of heat", "what_changes": "the charge", "about": "These values are gathered from the members' own records, and the series may have further members that aren't given here. A pair of members is compared in the methods that have both. The methods disagree on it if two put it in opposite orders, each by more than any stated margin, and it's otherwise too close to tell if one is within that margin. Signs are counted likewise. A percentage is null where the mean size is within the margin. Agreement between methods doesn't show that they're right.", "quantities": [{"quantity": "the thermal resistivity that 1e20 defects per cm³ add at 300 K, in m K/kW", "methods_and_checks": ["Each value is from VASP's force constants in that method, our T-matrix for one defect, and phono3py's Boltzmann equation, with our own sum over the three lowest branches. HSE06 and PBEsol take part of their force constants from r²SCAN, so the three aren't independent. Scattering by free carriers is left out, and for dopants that give them the measured added resistivity is typically four times r²SCAN's. For other impurities r²SCAN's is typically off by a factor of 1.6, either way. Both missed our pass mark of 1.5. Defects nearly always lower the conductivity, so the tally of signs says little here."], "members": [{"member": "a charge of −1", "note": "Our conductivity of pure β-Si3N4 is 1.5 to 2 times the measured one.", "r²SCAN": 5.4, "HSE06": 5.38, "PBEsol": 6.34}, {"member": "a charge of −2", "note": "Our conductivity of pure β-Si3N4 is 1.5 to 2 times the measured one.", "r²SCAN": 9.28, "HSE06": 8.44, "PBEsol": 10.1}], "agreement": {"all methods": {"on_each_member's_sign": {"agree": 2, "disagree": 0}, "on_each_pair's_order": {"agree": 1, "disagree": 0}}, "HSE06 against r²SCAN": {"on_each_member's_sign": {"agree": 2, "disagree": 0}, "on_each_pair's_order": {"agree": 1, "disagree": 0}, "mean_difference": -0.43, "mean_absolute_difference_as_percent_of_the_mean_size": 5.9, "mean_absolute_difference_in_changes_between_members_as_percent_of_their_mean_size": 21.1}, "PBEsol against r²SCAN": {"on_each_member's_sign": {"agree": 2, "disagree": 0}, "on_each_pair's_order": {"agree": 1, "disagree": 0}, "mean_difference": 0.88, "mean_absolute_difference_as_percent_of_the_mean_size": 12.0, "mean_absolute_difference_in_changes_between_members_as_percent_of_their_mean_size": 3.1}}}, {"quantity": "the fall in the conductivity, as a mean over directions, at 300 K with 1e20 defects per cm³, in per cent", "methods_and_checks": ["Each value is from VASP's force constants in that method, our T-matrix for one defect, and phono3py's Boltzmann equation, with our own sum over the three lowest branches. HSE06 and PBEsol take part of their force constants from r²SCAN, so the three aren't independent. Scattering by free carriers is left out, and for dopants that give them the measured added resistivity is typically four times r²SCAN's. For other impurities r²SCAN's is typically off by a factor of 1.6, either way. Both missed our pass mark of 1.5. Defects nearly always lower the conductivity, so the tally of signs says little here."], "members": [{"member": "a charge of −1", "note": "Our conductivity of pure β-Si3N4 is 1.5 to 2 times the measured one.", "r²SCAN": 52.9, "HSE06": 52.7, "PBEsol": 51.1}, {"member": "a charge of −2", "note": "Our conductivity of pure β-Si3N4 is 1.5 to 2 times the measured one.", "r²SCAN": 65.9, "HSE06": 63.6, "PBEsol": 62.5}], "agreement": {"margin": 1.0, "all methods": {"on_each_member's_sign": {"agree": 2, "disagree": 0}, "on_each_pair's_order": {"agree": 1, "disagree": 0}}, "HSE06 against r²SCAN": {"on_each_member's_sign": {"agree": 2, "disagree": 0}, "on_each_pair's_order": {"agree": 1, "disagree": 0}, "mean_difference": -1.25, "mean_absolute_difference_as_percent_of_the_mean_size": 2.1, "mean_absolute_difference_in_changes_between_members_as_percent_of_their_mean_size": 16.2}, "PBEsol against r²SCAN": {"on_each_member's_sign": {"agree": 2, "disagree": 0}, "on_each_pair's_order": {"agree": 1, "disagree": 0}, "mean_difference": -2.6, "mean_absolute_difference_as_percent_of_the_mean_size": 4.4, "mean_absolute_difference_in_changes_between_members_as_percent_of_their_mean_size": 12.3}}}, {"quantity": "the guest's mean stiffness against being moved alone, as a change in per cent from that of the atom that it replaces", "methods_and_checks": ["Each value is from VASP's force constants in that method, our T-matrix for one defect, and phono3py's Boltzmann equation, with our own sum over the three lowest branches. HSE06 and PBEsol take part of their force constants from r²SCAN, so the three aren't independent. Scattering by free carriers is left out, and for dopants that give them the measured added resistivity is typically four times r²SCAN's. For other impurities r²SCAN's is typically off by a factor of 1.6, either way. Both missed our pass mark of 1.5."], "members": [{"member": "a charge of −1", "note": "Our conductivity of pure β-Si3N4 is 1.5 to 2 times the measured one.", "r²SCAN": -35.0, "HSE06": -34.0, "PBEsol": -36.0}, {"member": "a charge of −2", "note": "Our conductivity of pure β-Si3N4 is 1.5 to 2 times the measured one.", "r²SCAN": -59.0, "HSE06": -56.0, "PBEsol": -56.0}], "agreement": {"margin": 2.0, "all methods": {"on_each_member's_sign": {"agree": 2, "disagree": 0}, "on_each_pair's_order": {"agree": 1, "disagree": 0}}, "HSE06 against r²SCAN": {"on_each_member's_sign": {"agree": 2, "disagree": 0}, "on_each_pair's_order": {"agree": 1, "disagree": 0}, "mean_difference": 2.0, "mean_absolute_difference_as_percent_of_the_mean_size": 4.3, "mean_absolute_difference_in_changes_between_members_as_percent_of_their_mean_size": 8.3}, "PBEsol against r²SCAN": {"on_each_member's_sign": {"agree": 2, "disagree": 0}, "on_each_pair's_order": {"agree": 1, "disagree": 0}, "mean_difference": 1.0, "mean_absolute_difference_as_percent_of_the_mean_size": 4.3, "mean_absolute_difference_in_changes_between_members_as_percent_of_their_mean_size": 16.7}}}]}